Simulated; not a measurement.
{"formula": "Cu8Au2Ga", "space_group": "P-1", "property": "Mössbauer parameters", "of": {"nucleus": "197Au"}, "method": {"name": "r²SCAN", "program": "dft", "known_error": "Those of linear gold(I) were 11 to 38% too small, and those of square-planar gold(III) up to 1.9 mm/s off, most of all where the measured one is near zero."}, "notes": ["Spin–orbit coupling is left out, which can move the gradients at and beside Au. In our tests it moved some heavy elements' by next to nothing, and Bi's in Bi₂Se₃ by over half.", "The line was fitted to shifts from −1.47 to +2.45 mm/s, so one outside that range may be further off."], "structure": {"cell": {"a": 4.563, "b": 4.556, "c": 6.969, "alpha": 90.09, "beta": 96.52, "gamma": 99.35}, "sites": [["Cu", "2i", 0.1019, 0.183, 0.3589], ["Cu", "2i", 0.2725, 0.5468, 0.0911], ["Cu", "2i", 0.3666, 0.7409, 0.4587], ["Cu", "2i", 0.4674, 0.91, 0.822], ["Au", "2i", 0.1855, 0.3656, 0.7216], ["Ga", "1a", 0, 0, 0]], "relaxed_in": "r²SCAN", "starting_structure": "a calculated one from the Alexandria database"}, "values": {"sites": {"Au": {"isomer_shift_mm_per_s": null, "quadrupole_splitting_mm_per_s": 0.42, "Vzz_1e21_V_per_m2": 3.86, "asymmetry": 0.29, "Vzz_axis": "along its bonds to Cu and Ga"}}}, "ground_state": {"method": "r²SCAN", "program": "dft", "energy_above_hull_meV_per_atom": 18, "magnetic_order": "none"}, "notes_on_the_results": {"notes": ["The parameters are for atoms at rest. Velocities are for the γ ray of 77.3 keV. The splitting has the sign of eQVzz, for the ground level's tabulated quadrupole moment Q of +547 mb (Stone, IAEA, INDC(NDS)-0833, 2021).", "At Au the isomer shift comes out as +2.72 mm/s.", "By Löwdin's projections in the DFT code, Au's d orbitals hold 9.72 electrons, and dxy + dx²−y² − (dxz + dyz)/2 − dz² is +0.03, with z along the axis of Vzz. These counts move charge from anions to cations, so they compare only between sites with like neighbours, and to about 0.03 electron. A positive imbalance makes Vzz more positive, but uneven p orbitals, which aren't counted, often outweigh it.", "The isomer shift is against a source in Pt, from the density at the nucleus by a straight line that is fitted to the measured shifts of 12 sites. It misses those by nearly a fifth of their range, so the shift isn't given as a value."]}, "run_times": {"this_property": ["r²SCAN single point with electric field gradients (11 atoms, 1,344 k-points): 40 s on 16 vCPUs (Intel Xeon).", "r²SCAN single point with electric field gradients on a coarser k-mesh as a check (11 atoms, 704 k-points): 45 s on 16 vCPUs (Intel Xeon).", "r²SCAN single point (11 atoms, 704 k-points): 46 s on 16 vCPUs (AMD EPYC).", "Together these used 35 vCPU-minutes."]}}